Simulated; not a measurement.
{"formula": "SmEuCuS3", "space_group": "Pnma", "property": "orbital make-up of the electronic states", "method": {"name": "r²SCAN, with Löwdin's projections of the states", "program": "our DFT code", "known_error": "In our tests on 61 crystals, our DFT code and VASP agreed within 0.05 eV on a centre and 1 point on a share nine times in ten, but another choice of orbitals often changes a share by 10 to 60% of itself, and typically moves a centre by 0.1 eV, or by 0.3 for an early metal's d and 0.7 for a metal's p."}, "notes": ["Our DFT code projects the states on free atoms' orbitals, made orthogonal by Löwdin's method, and our own script averages over energy, so counts and shares are approximate.", "A shell's centre is the mean energy of the middle 80% of its filled states, over all its element's atoms, and its marks are the means around their 10% and 90% points. Its count includes its share of the bonds, so a formally empty shell has one too.", "The shares of the highest filled and the lowest empty state are means over any states that are degenerate with them. Those within 0.3 eV can differ, since a flatter band nearby can outweigh that state.", "The rest of the states lies in shells that aren't named, such as most elements' outer s, or in no orbital, as between the atoms. Most metals' empty p shells aren't projected on, so their neighbours' counts and shares take in part of that weight.", "The d shells of Sm and Eu are wide enough to take in part of the neighbours' states, so their weight in the filled states can be too high.", "These states are calculated without spin–orbit coupling, which would split Eu 4f.", "The remaining notes are on the crystal's structure and ground state.", "Sm is calculated as trivalent, with its 4f electrons held in the core, so their moment and levels are left out. Its PAW file is pslibrary's, regenerated with an added f projector that was set by agreement with VASP.", "r²SCAN can make the volume of a compound of divalent Eu 5% too small. Sm's empty 4f level may really lie below the conduction band, and narrow the gap.", "r²SCAN puts europium's filled 4f states too high, so the real gap may be much wider than r²SCAN's.", "r²SCAN can choose the wrong magnetic order, or give one to a crystal that really has none."], "caution": "The crystal's structure or ground state is in some doubt; see the notes after the results.", "values": {"filled_shells": {"Sm 5d": {"electrons_per_atom": 1.9, "centre_eV": null, "lower_mark_eV": null, "upper_mark_eV": -2.0}, "Eu 5d": {"electrons_per_atom": 1.4, "centre_eV": null, "lower_mark_eV": null, "upper_mark_eV": -2.2}, "Eu 4f": {"electrons_per_atom": 6.9, "centre_eV": -0.07, "lower_mark_eV": -0.2, "upper_mark_eV": 0.0}, "Cu 3d": {"electrons_per_atom": 9.7, "centre_eV": -3.15, "lower_mark_eV": -4.8, "upper_mark_eV": -1.9}, "S 3p": {"electrons_per_atom": 4.7, "centre_eV": -4.16, "lower_mark_eV": -5.7, "upper_mark_eV": -2.1}}, "shares_within_0.3_eV_of_the_valence_band_top_percent": {"Eu 4f": 97, "Sm 5d": 1, "S 3p": 1, "Eu 5d": 1}, "shares_within_0.3_eV_of_the_conduction_band_bottom_percent": {"Sm 5d": 37, "Eu 4f": 23, "Eu 5d": 22, "S 3p": 9, "Cu 3d": 4, "the rest": 4}, "shares_of_the_highest_filled_state_percent": {"Eu 4f": 95, "S 3p": 3, "Cu 3d": 1, "Sm 5d": 1}, "shares_of_the_lowest_empty_state_percent": {"Eu 4f": 49, "Sm 5d": 21, "Eu 5d": 15, "S 3p": 7, "Cu 3d": 5, "the rest": 3}}, "structure": {"cell": {"a": 10.481, "b": 3.941, "c": 12.754}, "sites": [["Sm", "4c", 0.0206, 0.25, 0.2344], ["Eu", "4c", 0.2889, 0.25, 0.9985], ["Cu", "4c", 0.2295, 0.25, 0.725], ["S", "4c", 0.0491, 0.25, 0.6182], ["S", "4c", 0.263, 0.25, 0.3291], ["S", "4c", 0.3914, 0.25, 0.601]], "relaxed_in": "r²SCAN", "starting_structure": "a calculated one from the Materials Project"}, "ground_state": {"method": "r²SCAN", "program": "our DFT code", "energy_above_hull_meV_per_atom": 0, "magnetic_order_without_the_4f_moments_of_Sm": "antiferromagnetic", "kind_of_order_is_decided_in_this_method": false}, "notes_on_the_results": {"notes": ["Part of Sm 5d lies far down, among the s bands, which pull its lower mark down to −12.4 eV, and can pull its centre too, which comes out at −4.87 eV, so neither is given as a value.", "Part of Eu 5d lies far down, among the s bands, which pull its lower mark down to −13.8 eV, and can pull its centre too, which comes out at −5.71 eV, so neither is given as a value.", "Energies are from the valence-band top, and states are counted down to −12 eV, or −17 for Sm 5d, Eu 5d and S 3p. A shell may have gaps between its marks, so its centre is a mean and needn't be a level. Weight in a distant band can pull a mark far out, and the centre too.", "The remaining notes are on the crystal's structure and ground state.", "Learned potentials relaxed some other structures of this formula and put them higher, and DFT didn't calculate them, so one may still be lower.", "The magnetic order is undecided, since the lowest states are too close to rank with confidence."]}, "run_times": {"this_property": ["Our DFT code, r²SCAN single point with density of states (24 atoms, 72 k-points, 420-point k-mesh for the density of states, spin-polarised): 5.8 min on 16 vCPUs (AMD EPYC)."]}}